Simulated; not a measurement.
{"formula": "HfPtCuAl", "space_group": "F-43m", "property": "Bader charges", "method": {"name": "r²SCAN, with Bader's analysis of the density", "program": "our DFT code", "known_error": "In our tests on over 100 crystals, our DFT code's and VASP's mean charges of an element differed by 0.01 e in the median, and by about 0.3 e at most, in perchlorates, where our DFT code's match a calculation with all the electrons."}, "notes": ["A Bader charge is not an oxidation state: in a salt it's usually smaller, and in an alloy it also counts how the atoms share the space.", "Our own script averages the atoms' charges, and gives any maximum of the density on a bond between two like atoms of a non-metal or metalloid to those atoms.", "Electrons between the atoms, as in an electride, count as an atom's unless the density has a maximum there.", "The values leave out spin–orbit coupling."], "values": {"mean_charges_e": {"Hf": 1.72, "Pt": -2.65, "Cu": -0.59, "Al": 1.52}, "mean_basin_volumes_Å3": {"Hf": 12.7, "Pt": 26.6, "Cu": 14.9, "Al": 8.3}}, "structure": {"cell": {"a": 6.298}, "sites": [["Hf", "4a", 0, 0, 0], ["Pt", "4c", 0.25, 0.25, 0.25], ["Cu", "4d", 0.75, 0.75, 0.75], ["Al", "4b", 0.5, 0.5, 0.5]], "relaxed_in": "r²SCAN", "starting_structure": "a calculated one from the Open Quantum Materials Database"}, "ground_state": {"method": "r²SCAN", "program": "our DFT code", "energy_above_hull_meV_per_atom": 47, "magnetic_order": "none"}, "run_times": {"this_property": ["Our DFT code, r²SCAN single point with Bader charges (4 atoms, 15×15×15 k-mesh): 17 s on 4 vCPUs (AMD EPYC)."]}}